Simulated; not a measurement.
{"material": "NbZn₃ on 6H-SiC(0001)", "family": "contacts to silicon carbide", "design": {"semiconductor": "6H-SiC", "face": "(0001)", "contact": "NbZn3"}, "name": "NbZn₃ on 6H-SiC(0001)", "semiconductor": "6H-SiC", "semiconductor_face": "(0001)", "contact": "NbZn3", "contact_structure": "relaxed from COD 2310977", "contact_space_group": "Pm-3m", "spin": "none, so any magnetic order is left out", "terminating_element": null, "segregated_element": null, "method": "Periodic cells of alternating semiconductor and contact, each with two interfaces and its own orientation of the contact, which takes the strain. The learned potential PET-MAD chose each cell's endings and arrangement. Our DFT code then relaxed all but the semiconductor's middle in r²SCAN (PAW, 480 eV). A barrier joins r²SCAN's Fermi level to the bulk's HSE06 band edges through the electrostatic potential in that middle, with spin–orbit coupling in the valence edge. It is the named face's, and the interface energy is the mean of that face's and the opposite one's. The interface energy is against the bulk semiconductor and the strained contact, whose strain energy is the learned potential's, at the chemical potentials given, which are in the middle of any range that is left free, and against the pure element for any added atoms. That with no reservoir has each cell at the potentials that favour it least, of those that the two crystals allow. A relaxation has settled once its forces are under 0.12 eV/Å and the next step promises under 0.03 eV, or once they are under 0.35 eV/Å and two steps have gained under 0.03 eV.", "check_against_measurements": {"summary": "This method failed its comparison with measurements on such contacts. Against 8 published barriers of cleanly laid or reacted contacts on bare 6H-SiC, it was 0.39 eV off (root mean square), and 0.18 eV too high on average. Seven more, on oxygen-covered 3C-SiC, were 0.71 eV too low. Over all 15, the difference between two contacts was 0.51 eV off, which is worse than the 0.41 eV of predicting none, and had the right sign in only 12 of 23 pairs that differ by 0.2 eV or more. Most compounds, and interface energies, are unchecked. The calculated gaps are 0.11 to 0.14 eV under the measured ones in Hara's thesis (Kyoto University). So these values are this method's, and aren't known to be a real contact's.", "properties": {}}, "notes": ["on this polar face the barrier is rough, as the potential's slope in the semiconductor's middle is followed in a straight line to the face", "every interface is clean and at 0 K; the search lets the outer 3 to 4 Å of each crystal mix, which for a reactive metal can take up most or all of the contact, as that may be only 11 Å thick", "the search is short and can miss the lowest arrangement, and the barriers have no image lowering or band bending", "the k-mesh is shifted to leave out the zone's centre, so states at a band's very edge aren't sampled; a negative barrier means that the Fermi level lies in the band, and its size is rough", "VASP supplied the band edges' small steps from the k-mesh to the true extrema, and the spin–orbit shift", "the search could add or remove outer atoms, so the element that meets the contact needn't be the one that usually ends this face"], "electron_barrier_eV": 0.89, "hole_barrier_eV": 2.02, "hse06_band_gap_eV": 2.91, "interface_energy_J_per_m2": 1.75, "interface_energy_with_no_reservoir_J_per_m2": 2.1, "values_are": "means over the cells", "cells_without_a_result": 0, "barrier_standard_error_eV": 0.17, "barrier_standard_error_is": "from these cells' scatter", "chemical_potentials_against_the_elements_eV": {"Si": -0.36, "C": -0.36, "Nb": -0.41, "Zn": -0.14}, "cells": [{"contact_face": "(100)", "contact_strains_percent": [0.4, -3.4], "area_angstrom2": 73.8, "formula": "C81Nb20Si89Zn50", "electron_barrier_eV": 0.76, "hole_barrier_eV": 2.15, "interface_energy_J_per_m2": 1.69, "rough_electron_barrier_at_the_opposite_face_eV": 1.3, "k_mesh": [6, 2, 1], "largest_force_eV_per_angstrom": 0.048, "relaxation_settled": true, "thickest_mixed_layer_angstrom": 0.1, "contact_atoms": 70, "contact_atoms_over_3.6_angstrom_from_the_semiconductors": 50, "structure_from_the_learned_potential": {"lattice_angstrom": [[0.0, 5.329, 0.0], [-13.845, -2.664, 0.0], [0.065, -2.173, 38.581]], "species": ["Zn", "Zn", "Zn", "Zn", "Zn", "Zn", "Zn", "Zn", "Zn", "Zn", "Zn", "Zn", "Zn", "Zn", "Zn", "Nb", "Nb", "Nb", "Nb", "Nb", "Si", "Si", "Si", "Si", "Si", "Si", "Zn", "Si", "Si", "C", "C", "C", "C", "C", "C", "C", "C", "C", "Si", "Si", "Si", "Si", "Si", "Si", "Si", "Si", "Si", "C", "C", "C", "C", "C", "C", "C", "C", "C", "Si", "Si", "Si", "Si", "Si", "Si", "Si", "Si", "Si", "C", "C", "C", "C", "C", "C", "C", "C", "C", "Si", "Si", "Si", "Si", "Si", "Si", "Si", "Si", "Si", "C", "C", "C", "C", "C", "C", "C", "C", "C", "Si", "Si", "Si", "Si", "Si", "Si", "Si", "Si", "Si", "C", "C", "C", "C", "C", "C", "C", "C", "C", "Si", "Si", "Si", "Si", "Si", "Si", "Si", "Si", "Si", "C", "C", "C", "C", "C", "C", "C", "C", "C", "Si", "Si", "Si", "Si", "Si", "Si", "Si", "Si", "Si", "C", "C", "C", "C", "C", "C", "C", "C", "C", "Si", "Si", "Si", "Si", "Si", "Si", "Si", "Si", "Si", "C", "C", "C", "C", "C", "C", "C", "C", "C", "Si", "Si", "Si", "Si", "Si", "Si", "Si", "Si", "Si", "C", "C", "C", "C", "C", "C", "C", "C", "C", "Si", "Si", "Si", "Si", "Si", "Si", "Si", "Si", "Si", "Nb", "Nb", "Nb", "Nb", "Nb", "Zn", "Zn", "Zn", "Zn", "Zn", "Zn", "Zn", "Zn", "Zn", "Zn", "Zn", "Zn", "Zn", "Zn", "Zn", "Zn", "Zn", "Zn", "Zn", "Nb", "Nb", "Nb", "Nb", "Nb", "Zn", "Zn", "Zn", "Zn", "Zn", "Zn", "Zn", "Zn", "Zn", "Zn", "Zn", "Zn", "Zn", "Zn", "Zn", "Nb", "Nb", "Nb", "Nb", "Nb"], "cartesian_positions_angstrom": [[-10.719, 0.818, -16.222], [-7.865, 0.817, -16.219], [-10.72, -1.799, -16.203], [-7.847, 3.543, -16.19], [-5.156, 3.537, -16.186], [-5.158, 0.804, -16.179], [-2.34, 3.602, -16.172], [-2.351, 0.871, -16.169], [-13.445, 0.85, -16.171], [-13.47, -1.814, -16.144], [-9.273, 2.212, -14.576], [-3.768, 2.214, -14.54], [-12.046, -0.562, -14.27], [-0.944, 4.963, -14.184], [-6.578, -0.558, -14.17], [-9.308, -0.438, -14.154], [-12.0, 2.088, -14.145], [-6.534, 2.096, -14.117], [-1.014, 2.312, -14.079], [-3.764, -0.449, -13.987], [-13.536, 0.907, -12.322], [-8.016, 1.013, -12.311], [-10.557, 1.005, -12.294], [-5.481, 3.458, -12.28], [-2.132, 0.947, -12.258], [-9.306, 3.25, -12.26], [-12.946, -1.724, -12.241], [-4.671, 1.149, -12.202], [-2.943, 3.271, -12.184], [-6.073, 3.563, -10.445], [-13.805, 0.91, -10.425], [-7.716, 0.88, -10.426], [-1.606, 0.872, -10.402], [-10.758, 0.882, -10.4], [-9.238, 3.524, -10.393], [-4.646, 0.891, -10.33], [-12.352, -1.758, -10.334], [-3.022, 3.536, -10.32], [-7.672, -0.901, -9.84], [-10.803, -0.898, -9.798], [-0.022, 1.786, -9.774], [-6.178, 1.782, -9.772], [-12.292, 1.807, -9.767], [-1.505, 4.442, -9.761], [-4.58, 4.445, -9.734], [-9.237, 1.759, -9.736], [-3.1, 1.769, -9.689], [-7.682, -0.896, -7.923], [-10.767, -0.891, -7.892], [-6.168, 1.783, -7.883], [-0.024, 1.786, -7.878], [-12.301, 1.773, -7.877], [-1.524, 4.444, -7.871], [-4.606, 4.44, -7.858], [-9.231, 1.77, -7.864], [-3.083, 1.772, -7.828], [-9.228, -0.011, -7.255], [-6.158, 0.0, -7.251], [-12.309, -0.003, -7.25], [-13.837, -2.659, -7.239], [-7.698, 2.668, -7.244], [-10.77, 2.665, -7.24], [-4.627, 2.663, -7.225], [-1.54, 2.67, -7.22], [-3.067, -0.006, -7.218], [-12.308, -0.002, -5.351], [-9.227, -0.004, -5.355], [-10.769, 2.664, -5.346], [-6.157, 0.0, -5.354], [-7.693, 2.668, -5.35], [-3.075, -0.004, -5.334], [-4.622, 2.663, -5.339], [0.001, 0.002, -5.345], [-1.54, 2.667, -5.334], [0.002, 1.777, -4.718], [-10.768, -0.889, -4.724], [-12.306, 1.775, -4.722], [-7.693, -0.888, -4.721], [-9.23, 1.774, -4.725], [-4.619, 4.441, -4.718], [-6.159, 1.776, -4.719], [-1.535, 4.442, -4.713], [-3.078, 1.776, -4.715], [0.0, 1.776, -2.831], [-10.768, -0.888, -2.831], [-12.307, 1.776, -2.831], [-7.692, -0.888, -2.831], [-9.23, 1.776, -2.831], [-4.615, 4.441, -2.831], [-6.153, 1.776, -2.831], [-1.538, 4.441, -2.831], [-3.077, 1.776, -2.831], [-1.538, 0.888, -2.204], [-12.307, -1.776, -2.204], [0.0, 3.553, -2.204], [-9.23, -1.776, -2.204], [-10.768, 0.888, -2.204], [-6.153, 3.553, -2.204], [-7.692, 0.888, -2.204], [-3.077, 3.553, -2.204], [-4.615, 0.888, -2.204], [-1.538, 0.888, -0.317], [-12.307, -1.776, -0.317], [0.0, 3.553, -0.317], [-9.23, -1.776, -0.317], [-10.768, 0.888, -0.317], [-6.153, 3.553, -0.317], [-7.692, 0.888, -0.317], [-3.077, 3.553, -0.317], [-4.615, 0.888, -0.317], [-12.307, 0.0, 0.314], [-9.23, 0.0, 0.314], [-10.768, 2.664, 0.314], [-6.153, 0.0, 0.314], [-7.692, 2.664, 0.314], [-3.077, 0.0, 0.314], [-4.615, 2.664, 0.314], [0.0, 0.0, 0.314], [-1.538, 2.664, 0.314], [-12.307, 0.0, 2.206], [-9.23, 0.0, 2.206], [-10.768, 2.664, 2.206], [-6.153, 0.0, 2.206], [-7.692, 2.664, 2.206], [-3.077, 0.0, 2.206], [-4.615, 2.664, 2.206], [0.0, 0.0, 2.206], [-1.538, 2.664, 2.206], [-1.538, 0.888, 2.831], [-12.307, -1.776, 2.831], [0.0, 3.553, 2.831], [-9.23, -1.776, 2.831], [-10.768, 0.888, 2.831], [-6.153, 3.553, 2.831], [-7.692, 0.888, 2.831], [-3.077, 3.553, 2.831], [-4.615, 0.888, 2.831], [-1.536, 0.893, 4.722], [-12.303, -1.778, 4.728], [0.002, 3.551, 4.722], [-9.23, -1.773, 4.73], [-10.77, 0.89, 4.726], [-6.157, 3.55, 4.728], [-7.69, 0.89, 4.726], [-3.079, 3.558, 4.721], [-4.617, 0.886, 4.723], [0.006, 1.774, 5.345], [-10.769, -0.883, 5.35], [-12.31, 1.773, 5.35], [-7.692, -0.883, 5.351], [-9.23, 1.776, 5.343], [-4.622, 4.438, 5.345], [-6.151, 1.773, 5.35], [-1.535, 4.445, 5.334], [-3.081, 1.78, 5.334], [-3.082, 1.78, 7.221], [-1.533, 4.445, 7.221], [-9.23, 1.775, 7.236], [-13.835, -0.892, 7.246], [-4.625, 4.436, 7.246], [-10.77, -0.879, 7.255], [-7.69, -0.878, 7.256], [-12.315, 1.773, 7.256], [-6.145, 1.773, 7.257], [-1.539, 2.666, 7.827], [-3.076, 0.001, 7.827], [-10.768, 2.665, 7.849], [-7.692, 2.665, 7.85], [-9.23, 0.008, 7.881], [-4.605, 2.664, 7.88], [-0.01, 5.328, 7.879], [-12.309, 0.001, 7.888], [-6.15, 0.001, 7.888], [-1.545, 2.664, 9.697], [-3.077, -0.0, 9.696], [-10.771, 2.664, 9.732], [-7.696, 2.663, 9.734], [-9.233, 0.006, 9.79], [-4.607, 2.661, 9.796], [-0.015, 5.326, 9.796], [-12.319, -0.0, 9.824], [-6.147, -0.0, 9.825], [-3.032, 1.751, 10.375], [-1.588, 4.416, 10.376], [-10.767, -0.911, 10.379], [-7.697, -0.912, 10.38], [-0.04, 1.784, 10.384], [-4.58, 4.449, 10.386], [-12.309, 1.797, 10.394], [-6.155, 1.797, 10.396], [-9.234, 1.814, 10.403], [-9.23, 0.12, 12.324], [-0.252, -0.014, 12.362], [-4.359, 2.651, 12.362], [-12.196, 0.021, 12.408], [-6.266, 0.021, 12.412], [-11.144, 2.668, 12.53], [-7.301, 2.671, 12.533], [-1.19, 2.693, 12.511], [-3.421, 0.03, 12.514], [-2.307, 4.018, 14.369], [-2.301, 1.354, 14.371], [-10.548, -1.243, 14.511], [-7.904, -1.244, 14.512], [-7.903, 1.293, 14.527], [-10.55, 1.29, 14.529], [-13.321, -1.308, 14.542], [-5.128, 4.021, 14.543], [-13.318, 1.323, 14.552], [-5.132, 1.323, 14.552], [-0.931, 2.68, 16.417], [-11.97, 2.68, 16.437], [-6.485, 2.679, 16.435], [-3.678, 0.014, 16.415], [-9.23, 0.014, 16.545], [-0.924, 0.017, 16.428], [-12.009, 0.015, 16.55], [-6.452, 0.014, 16.545], [-3.686, 2.68, 16.433], [-9.23, 2.683, 16.521], [-2.302, 1.354, 18.423], [-13.406, 1.365, 18.453], [-7.834, 1.352, 18.478], [-5.041, 4.01, 18.444], [-10.62, -1.325, 18.484], [-13.411, -1.32, 18.451], [-10.622, 1.352, 18.482], [-5.046, 1.354, 18.446], [-2.299, 4.02, 18.423], [-7.834, -1.331, 18.48], [-0.92, 2.697, 20.448], [-12.022, 2.678, 20.436], [-6.44, 2.671, 20.429], [-3.686, 0.027, 20.468], [-9.225, 0.003, 20.462], [-0.94, 0.032, 20.433], [-12.023, 0.016, 20.424], [-6.437, 0.007, 20.415], [-3.672, 2.692, 20.41], [-9.228, 2.664, 20.435]]}, "structure_relaxed_in_r2scan": {"lattice_angstrom": [[0.0, 5.329, 0.0], [-13.845, -2.664, 0.0], [0.051, -2.118, 38.606]], "species": ["Zn", "Zn", "Zn", "Zn", "Zn", "Zn", "Zn", "Zn", "Zn", "Zn", "Zn", "Zn", "Zn", "Zn", "Zn", "Nb", "Nb", "Nb", "Nb", "Nb", "Si", "Si", "Si", "Si", "Si", "Si", "Zn", "Si", "Si", "C", "C", "C", "C", "C", "C", "C", "C", "C", "Si", "Si", "Si", "Si", "Si", "Si", "Si", "Si", "Si", "C", "C", "C", "C", "C", "C", "C", "C", "C", "Si", "Si", "Si", "Si", "Si", "Si", "Si", "Si", "Si", "C", "C", "C", "C", "C", "C", "C", "C", "C", "Si", "Si", "Si", "Si", "Si", "Si", "Si", "Si", "Si", "C", "C", "C", "C", "C", "C", "C", "C", "C", "Si", "Si", "Si", "Si", "Si", "Si", "Si", "Si", "Si", "C", "C", "C", "C", "C", "C", "C", "C", "C", "Si", "Si", "Si", "Si", "Si", "Si", "Si", "Si", "Si", "C", "C", "C", "C", "C", "C", "C", "C", "C", "Si", "Si", "Si", "Si", "Si", "Si", "Si", "Si", "Si", "C", "C", "C", "C", "C", "C", "C", "C", "C", "Si", "Si", "Si", "Si", "Si", "Si", "Si", "Si", "Si", "C", "C", "C", "C", "C", "C", "C", "C", "C", "Si", "Si", "Si", "Si", "Si", "Si", "Si", "Si", "Si", "C", "C", "C", "C", "C", "C", "C", "C", "C", "Si", "Si", "Si", "Si", "Si", "Si", "Si", "Si", "Si", "Nb", "Nb", "Nb", "Nb", "Nb", "Zn", "Zn", "Zn", "Zn", "Zn", "Zn", "Zn", "Zn", "Zn", "Zn", "Zn", "Zn", "Zn", "Zn", "Zn", "Zn", "Zn", "Zn", "Zn", "Nb", "Nb", "Nb", "Nb", "Nb", "Zn", "Zn", "Zn", "Zn", "Zn", "Zn", "Zn", "Zn", "Zn", "Zn", "Zn", "Zn", "Zn", "Zn", "Zn", "Nb", "Nb", "Nb", "Nb", "Nb"], "cartesian_positions_angstrom": [[-10.695, 0.764, -16.235], [-7.863, 0.771, -16.225], [-10.705, -1.851, -16.211], [-7.85, 3.495, -16.196], [-5.154, 3.491, -16.22], [-5.155, 0.752, -16.209], [-2.305, 3.552, -16.189], [-2.329, 0.82, -16.204], [-13.43, 0.784, -16.198], [-13.458, -1.874, -16.175], [-9.258, 2.201, -14.545], [-3.749, 2.167, -14.567], [-12.044, -0.645, -14.332], [-0.943, 4.902, -14.205], [-6.565, -0.605, -14.207], [-9.289, -0.453, -14.139], [-12.01, 1.992, -14.167], [-6.479, 2.043, -14.133], [-1.018, 2.248, -14.09], [-3.767, -0.492, -14.008], [-13.545, 0.852, -12.326], [-8.027, 1.045, -12.305], [-10.513, 1.027, -12.281], [-5.528, 3.437, -12.276], [-2.117, 0.918, -12.253], [-9.315, 3.261, -12.215], [-12.804, -1.779, -12.254], [-4.625, 1.125, -12.205], [-2.985, 3.233, -12.19], [-6.082, 3.564, -10.444], [-13.81, 0.904, -10.429], [-7.714, 0.895, -10.416], [-1.611, 0.863, -10.404], [-10.753, 0.89, -10.388], [-9.236, 3.535, -10.361], [-4.65, 0.886, -10.329], [-12.341, -1.756, -10.322], [-3.029, 3.526, -10.325], [-7.675, -0.885, -9.835], [-10.796, -0.884, -9.784], [-0.021, 1.78, -9.789], [-6.177, 1.78, -9.773], [-12.291, 1.803, -9.774], [-1.51, 4.432, -9.769], [-4.583, 4.442, -9.738], [-9.236, 1.765, -9.725], [-3.099, 1.763, -9.691], [-7.677, -0.89, -7.913], [-10.768, -0.887, -7.879], [-6.165, 1.786, -7.88], [-0.026, 1.784, -7.881], [-12.301, 1.773, -7.874], [-1.524, 4.442, -7.873], [-4.602, 4.439, -7.858], [-9.228, 1.772, -7.851], [-3.082, 1.771, -7.828], [-9.226, -0.009, -7.252], [-6.152, 0.002, -7.252], [-12.312, -0.001, -7.252], [-13.838, -2.659, -7.246], [-7.694, 2.671, -7.244], [-10.771, 2.667, -7.242], [-4.623, 2.663, -7.228], [-1.537, 2.67, -7.226], [-3.064, -0.007, -7.223], [-12.308, -0.001, -5.349], [-9.225, -0.004, -5.35], [-10.768, 2.664, -5.346], [-6.154, 0.001, -5.351], [-7.692, 2.668, -5.348], [-3.072, -0.004, -5.334], [-4.62, 2.664, -5.338], [0.003, 0.003, -5.346], [-1.538, 2.668, -5.335], [0.003, 1.777, -4.721], [-10.768, -0.889, -4.725], [-12.306, 1.776, -4.724], [-7.691, -0.888, -4.721], [-9.23, 1.775, -4.726], [-4.616, 4.441, -4.72], [-6.157, 1.776, -4.721], [-1.533, 4.442, -4.716], [-3.076, 1.777, -4.718], [0.0, 1.776, -2.831], [-10.768, -0.888, -2.831], [-12.307, 1.776, -2.831], [-7.692, -0.888, -2.831], [-9.23, 1.776, -2.831], [-4.615, 4.441, -2.831], [-6.153, 1.776, -2.831], [-1.538, 4.441, -2.831], [-3.077, 1.776, -2.831], [-1.538, 0.888, -2.204], [-12.307, -1.776, -2.204], [0.0, 3.553, -2.204], [-9.23, -1.776, -2.204], [-10.768, 0.888, -2.204], [-6.153, 3.553, -2.204], [-7.692, 0.888, -2.204], [-3.077, 3.553, -2.204], [-4.615, 0.888, -2.204], [-1.538, 0.888, -0.317], [-12.307, -1.776, -0.317], [0.0, 3.553, -0.317], [-9.23, -1.776, -0.317], [-10.768, 0.888, -0.317], [-6.153, 3.553, -0.317], [-7.692, 0.888, -0.317], [-3.077, 3.553, -0.317], [-4.615, 0.888, -0.317], [-12.307, 0.0, 0.314], [-9.23, 0.0, 0.314], [-10.768, 2.664, 0.314], [-6.153, 0.0, 0.314], [-7.692, 2.664, 0.314], [-3.077, 0.0, 0.314], [-4.615, 2.664, 0.314], [0.0, 0.0, 0.314], [-1.538, 2.664, 0.314], [-12.307, 0.0, 2.206], [-9.23, 0.0, 2.206], [-10.768, 2.664, 2.206], [-6.153, 0.0, 2.206], [-7.692, 2.664, 2.206], [-3.077, 0.0, 2.206], [-4.615, 2.664, 2.206], [0.0, 0.0, 2.206], [-1.538, 2.664, 2.206], [-1.538, 0.888, 2.831], [-12.307, -1.776, 2.831], [0.0, 3.553, 2.831], [-9.23, -1.776, 2.831], [-10.768, 0.888, 2.831], [-6.153, 3.553, 2.831], [-7.692, 0.888, 2.831], [-3.077, 3.553, 2.831], [-4.615, 0.888, 2.831], [-1.537, 0.891, 4.719], [-12.303, -1.78, 4.726], [0.002, 3.548, 4.719], [-9.23, -1.773, 4.727], [-10.77, 0.89, 4.721], [-6.156, 3.549, 4.726], [-7.69, 0.889, 4.721], [-3.078, 3.556, 4.719], [-4.616, 0.884, 4.719], [0.006, 1.772, 5.348], [-10.769, -0.882, 5.352], [-12.31, 1.771, 5.351], [-7.691, -0.883, 5.351], [-9.23, 1.775, 5.342], [-4.621, 4.436, 5.348], [-6.15, 1.771, 5.351], [-1.534, 4.443, 5.336], [-3.081, 1.779, 5.336], [-3.082, 1.778, 7.217], [-1.533, 4.442, 7.217], [-9.23, 1.777, 7.228], [-13.838, -0.896, 7.244], [-4.622, 4.433, 7.244], [-10.767, -0.876, 7.251], [-7.692, -0.877, 7.251], [-12.313, 1.77, 7.252], [-6.147, 1.769, 7.251], [-1.54, 2.663, 7.833], [-3.074, -0.002, 7.833], [-10.768, 2.667, 7.849], [-7.692, 2.666, 7.848], [-9.23, 0.014, 7.889], [-4.609, 2.659, 7.881], [-0.006, 5.323, 7.882], [-12.311, -0.002, 7.891], [-6.149, -0.003, 7.891], [-1.545, 2.658, 9.694], [-3.07, -0.007, 9.694], [-10.766, 2.662, 9.716], [-7.694, 2.662, 9.715], [-9.23, 0.012, 9.794], [-4.612, 2.65, 9.79], [-0.002, 5.315, 9.791], [-12.318, -0.008, 9.825], [-6.141, -0.008, 9.824], [-3.029, 1.744, 10.387], [-1.585, 4.408, 10.387], [-10.762, -0.93, 10.398], [-7.698, -0.93, 10.397], [-0.049, 1.777, 10.404], [-4.566, 4.441, 10.404], [-12.291, 1.796, 10.415], [-6.169, 1.796, 10.413], [-9.23, 1.832, 10.426], [-9.229, 0.095, 12.283], [-0.281, -0.012, 12.374], [-4.335, 2.644, 12.373], [-12.183, 0.005, 12.42], [-6.275, 0.009, 12.419], [-11.209, 2.661, 12.558], [-7.256, 2.664, 12.555], [-1.152, 2.689, 12.569], [-3.462, 0.018, 12.569], [-2.308, 4.008, 14.403], [-2.308, 1.343, 14.399], [-10.564, -1.248, 14.531], [-7.891, -1.248, 14.533], [-7.894, 1.304, 14.531], [-10.563, 1.304, 14.533], [-13.316, -1.296, 14.561], [-5.139, 4.032, 14.559], [-13.3, 1.337, 14.555], [-5.156, 1.334, 14.559], [-0.938, 2.682, 16.445], [-11.982, 2.685, 16.482], [-6.477, 2.686, 16.481], [-3.675, 0.018, 16.451], [-9.229, 0.02, 16.505], [-0.925, 0.017, 16.438], [-12.009, 0.022, 16.558], [-6.448, 0.023, 16.557], [-3.689, 2.681, 16.441], [-9.229, 2.684, 16.532], [-2.308, 1.354, 18.445], [-13.41, 1.358, 18.466], [-7.844, 1.349, 18.48], [-5.048, 4.008, 18.464], [-10.614, -1.315, 18.483], [-13.411, -1.318, 18.466], [-10.615, 1.35, 18.482], [-5.052, 1.356, 18.466], [-2.304, 4.019, 18.448], [-7.843, -1.316, 18.481], [-0.92, 2.695, 20.451], [-12.013, 2.677, 20.435], [-6.451, 2.679, 20.425], [-3.688, 0.023, 20.462], [-9.23, 0.011, 20.467], [-0.932, 0.032, 20.443], [-12.014, 0.015, 20.436], [-6.452, 0.015, 20.433], [-3.68, 2.687, 20.439], [-9.226, 2.67, 20.445]]}}, {"contact_face": "(111)", "contact_strains_percent": [-3.4, -3.4], "area_angstrom2": 24.6, "formula": "C27Nb5Si28Zn17", "electron_barrier_eV": 0.68, "hole_barrier_eV": 2.22, "interface_energy_J_per_m2": 1.63, "rough_electron_barrier_at_the_opposite_face_eV": 2.93, "k_mesh": [6, 6, 1], "largest_force_eV_per_angstrom": 0.115, "relaxation_settled": true, "thickest_mixed_layer_angstrom": 0.1, "contact_atoms": 22, "contact_atoms_over_3.6_angstrom_from_the_semiconductors": 13, "structure_from_the_learned_potential": {"lattice_angstrom": [[0.0, 5.329, 0.0], [-4.615, -2.664, 0.0], [0.14, -0.156, 36.328]], "species": ["Nb", "Zn", "Zn", "Zn", "Zn", "Zn", "Zn", "C", "C", "C", "Si", "Si", "Si", "C", "C", "C", "Si", "Si", "Si", "C", "C", "C", "Si", "Si", "Si", "C", "C", "C", "Si", "Si", "Si", "C", "C", "C", "Si", "Si", "Si", "C", "C", "C", "Si", "Si", "Si", "C", "C", "C", "Si", "Si", "Si", "C", "C", "C", "Si", "Si", "Si", "C", "C", "C", "Si", "Si", "Si", "Nb", "Zn", "Zn", "Si", "Nb", "Zn", "Zn", "Zn", "Zn", "Zn", "Zn", "Nb", "Zn", "Zn", "Zn", "Nb"], "cartesian_positions_angstrom": [[-1.547, 2.663, -14.571], [-3.869, -1.323, -14.514], [-1.542, -0.022, -14.514], [-3.836, 1.339, -14.514], [-2.856, 3.432, -12.32], [-1.559, 1.139, -12.318], [-0.225, 3.408, -12.316], [-1.54, 0.883, -10.362], [-3.081, -1.774, -10.362], [-4.611, 0.889, -10.361], [-1.54, -0.887, -9.788], [0.001, 1.774, -9.788], [-3.08, 1.774, -9.788], [-4.616, -0.889, -7.87], [-1.54, -0.888, -7.87], [-3.079, 1.776, -7.87], [-1.54, 2.664, -7.252], [-3.078, -0.0, -7.25], [-4.617, -2.665, -7.249], [-3.078, 0.0, -5.342], [-0.002, -0.0, -5.341], [-1.54, 2.664, -5.343], [-0.001, 1.776, -4.729], [-1.54, 4.44, -4.729], [-3.078, 1.776, -4.729], [0.0, 1.776, -2.831], [-1.538, 4.441, -2.831], [-3.077, 1.776, -2.831], [-1.538, 0.888, -2.204], [-3.077, -1.776, -2.204], [0.0, 3.553, -2.204], [-1.538, 0.888, -0.317], [-3.077, -1.776, -0.317], [0.0, 3.553, -0.317], [-3.077, 0.0, 0.314], [0.0, 0.0, 0.314], [-1.538, 2.664, 0.314], [-3.077, 0.0, 2.206], [0.0, 0.0, 2.206], [-1.538, 2.664, 2.206], [-1.538, 0.888, 2.831], [-3.077, -1.776, 2.831], [0.0, 3.553, 2.831], [-1.54, 0.89, 4.725], [-3.076, -1.774, 4.725], [-0.0, 3.551, 4.725], [-0.0, 1.772, 5.346], [-1.535, 4.444, 5.345], [-3.081, 1.779, 5.346], [-1.532, 4.445, 7.245], [-3.084, 1.78, 7.246], [-4.614, -0.895, 7.245], [-1.538, 2.666, 7.849], [-3.076, 0.0, 7.853], [-4.615, 2.665, 7.884], [-3.08, 0.008, 9.742], [-1.541, 2.677, 9.738], [-0.003, 0.013, 9.848], [-0.005, 1.82, 10.374], [-3.048, 1.772, 10.383], [-1.567, -0.887, 10.393], [-4.576, 2.514, 12.489], [-2.284, 1.196, 12.705], [-2.268, 3.884, 12.725], [-4.593, -0.144, 12.742], [-1.376, 2.509, 14.931], [-3.705, -1.507, 14.92], [-1.405, -0.157, 14.935], [-3.702, 1.205, 14.934], [-0.635, 3.845, 17.216], [-0.632, 1.163, 17.215], [-2.936, 2.504, 17.222], [-2.95, -0.16, 17.182], [-2.177, 1.163, 19.484], [-2.176, 3.847, 19.486], [-4.47, -0.16, 19.484], [-4.478, 2.505, 19.502]]}, "structure_relaxed_in_r2scan": {"lattice_angstrom": [[0.0, 5.329, 0.0], [-4.615, -2.664, 0.0], [0.169, -0.162, 36.447]], "species": ["Nb", "Zn", "Zn", "Zn", "Zn", "Zn", "Zn", "C", "C", "C", "Si", "Si", "Si", "C", "C", "C", "Si", "Si", "Si", "C", "C", "C", "Si", "Si", "Si", "C", "C", "C", "Si", "Si", "Si", "C", "C", "C", "Si", "Si", "Si", "C", "C", "C", "Si", "Si", "Si", "C", "C", "C", "Si", "Si", "Si", "C", "C", "C", "Si", "Si", "Si", "C", "C", "C", "Si", "Si", "Si", "Nb", "Zn", "Zn", "Si", "Nb", "Zn", "Zn", "Zn", "Zn", "Zn", "Zn", "Nb", "Zn", "Zn", "Zn", "Nb"], "cartesian_positions_angstrom": [[-1.548, 2.663, -14.628], [-3.879, -1.327, -14.504], [-1.563, -0.032, -14.496], [-3.834, 1.333, -14.511], [-2.84, 3.468, -12.31], [-1.579, 1.145, -12.306], [-0.194, 3.388, -12.309], [-1.539, 0.885, -10.351], [-3.078, -1.774, -10.352], [-4.612, 0.888, -10.352], [-1.539, -0.884, -9.777], [0.002, 1.774, -9.776], [-3.081, 1.776, -9.777], [-4.614, -0.89, -7.866], [-1.537, -0.888, -7.866], [-3.077, 1.776, -7.866], [-1.539, 2.665, -7.248], [-3.077, 0.0, -7.247], [-4.616, -2.664, -7.246], [-3.076, -0.0, -5.342], [0.0, -0.0, -5.341], [-1.538, 2.664, -5.342], [0.0, 1.776, -4.729], [-1.538, 4.44, -4.728], [-3.076, 1.776, -4.729], [0.0, 1.776, -2.831], [-1.538, 4.441, -2.831], [-3.077, 1.776, -2.831], [-1.538, 0.888, -2.204], [-3.077, -1.776, -2.204], [0.0, 3.553, -2.204], [-1.538, 0.888, -0.317], [-3.077, -1.776, -0.317], [0.0, 3.553, -0.317], [-3.077, 0.0, 0.314], [0.0, 0.0, 0.314], [-1.538, 2.664, 0.314], [-3.077, 0.0, 2.206], [0.0, 0.0, 2.206], [-1.538, 2.664, 2.206], [-1.538, 0.888, 2.831], [-3.077, -1.776, 2.831], [0.0, 3.553, 2.831], [-1.54, 0.893, 4.728], [-3.078, -1.772, 4.728], [-0.002, 3.556, 4.728], [-0.001, 1.78, 5.343], [-1.539, 4.446, 5.342], [-3.08, 1.781, 5.343], [-1.54, 4.449, 7.242], [-3.082, 1.784, 7.243], [-4.618, -0.88, 7.242], [-1.544, 2.672, 7.86], [-3.078, 0.007, 7.866], [-4.619, 2.675, 7.856], [-3.074, 0.014, 9.763], [-1.547, 2.679, 9.755], [-0.004, 0.028, 9.784], [-0.007, 1.822, 10.39], [-3.079, 1.789, 10.411], [-1.54, -0.879, 10.408], [-4.527, 2.447, 12.684], [-2.256, 1.14, 12.769], [-2.24, 3.854, 12.762], [-4.554, -0.204, 12.77], [-1.367, 2.48, 14.973], [-3.704, -1.55, 15.04], [-1.401, -0.195, 15.044], [-3.697, 1.18, 15.062], [-0.633, 3.812, 17.316], [-0.633, 1.142, 17.311], [-2.928, 2.473, 17.313], [-2.947, -0.192, 17.283], [-2.167, 1.142, 19.591], [-2.167, 3.819, 19.578], [-4.468, -0.186, 19.576], [-4.471, 2.477, 19.607]]}}, {"contact_face": "(110)", "contact_strains_percent": [5.1, -3.4], "area_angstrom2": 65.6, "formula": "C64Nb17Si72Zn49", "electron_barrier_eV": 1.22, "hole_barrier_eV": 1.69, "interface_energy_J_per_m2": 1.93, "rough_electron_barrier_at_the_opposite_face_eV": 1.26, "k_mesh": [6, 2, 1], "largest_force_eV_per_angstrom": 0.081, "relaxation_settled": true, "thickest_mixed_layer_angstrom": 0.0, "contact_atoms": 66, "contact_atoms_over_3.6_angstrom_from_the_semiconductors": 43, "structure_from_the_learned_potential": {"lattice_angstrom": [[0.0, 5.329, 0.0], [-12.307, 0.0, 0.0], [5.372, 2.367, 37.419]], "species": ["Zn", "Zn", "Zn", "Nb", "Nb", "Nb", "Zn", "Zn", "Zn", "Zn", "Zn", "Zn", "Nb", "Nb", "Zn", "Zn", "Nb", "Zn", "Si", "Si", "Si", "Si", "Si", "Si", "Si", "Si", "C", "C", "C", "C", "C", "C", "C", "C", "Si", "Si", "Si", "Si", "Si", "Si", "Si", "Si", "C", "C", "C", "C", "C", "C", "C", "C", "Si", "Si", "Si", "Si", "Si", "Si", "Si", "Si", "C", "C", "C", "C", "C", "C", "C", "C", "Si", "Si", "Si", "Si", "Si", "Si", "Si", "Si", "C", "C", "C", "C", "C", "C", "C", "C", "Si", "Si", "Si", "Si", "Si", "Si", "Si", "Si", "C", "C", "C", "C", "C", "C", "C", "C", "Si", "Si", "Si", "Si", "Si", "Si", "Si", "Si", "C", "C", "C", "C", "C", "C", "C", "C", "Si", "Si", "Si", "Si", "Si", "Si", "Si", "Si", "C", "C", "C", "C", "C", "C", "C", "C", "Si", "Si", "Si", "Si", "Si", "Si", "Si", "Si", "C", "C", "C", "C", "C", "C", "C", "C", "Si", "Si", "Si", "Si", "Si", "Si", "Si", "Si", "Nb", "Nb", "Zn", "Zn", "Zn", "Zn", "Zn", "Zn", "Zn", "Zn", "Zn", "Zn", "Nb", "Zn", "Zn", "Nb", "Nb", "Zn", "Zn", "Zn", "Zn", "Zn", "Zn", "Zn", "Nb", "Nb", "Nb", "Zn", "Zn", "Zn", "Zn", "Zn", "Zn", "Zn", "Zn", "Zn", "Nb", "Nb", "Nb", "Zn", "Zn", "Zn", "Zn", "Zn", "Zn", "Zn", "Zn", "Zn"], "cartesian_positions_angstrom": [[-1.757, 0.442, -14.208], [-5.91, 0.444, -14.199], [-9.987, 0.442, -14.168], [-1.756, 3.102, -14.165], [-5.922, 3.114, -14.154], [-9.991, 3.108, -14.057], [-3.804, 4.396, -12.949], [-3.86, 1.825, -12.946], [-12.093, 4.474, -12.781], [-7.891, 1.738, -12.758], [-12.084, 1.802, -12.701], [-7.898, 4.421, -12.68], [-2.031, 0.497, -11.496], [-5.622, 0.392, -11.49], [-1.825, 3.12, -11.464], [-5.856, 3.097, -11.455], [-10.014, 0.437, -11.442], [-9.99, 3.104, -11.366], [-7.746, 4.876, -9.924], [-12.24, 1.334, -9.918], [-3.465, 1.882, -9.858], [-4.218, 4.312, -9.847], [-8.902, 1.76, -9.619], [-11.108, 4.426, -9.614], [-6.544, 1.717, -9.606], [-1.155, 4.494, -9.602], [-7.695, 4.484, -7.957], [-12.301, 1.726, -7.952], [-3.126, 1.762, -7.935], [-4.577, 4.437, -7.929], [-9.236, 1.801, -7.791], [-6.169, 1.816, -7.796], [-10.76, 4.421, -7.784], [-1.524, 4.42, -7.791], [-1.548, 2.617, -7.302], [-6.135, 0.002, -7.289], [-3.076, 0.0, -7.257], [-10.793, 2.64, -7.233], [-4.611, 2.68, -7.242], [-9.219, 0.004, -7.23], [-7.705, 2.718, -7.214], [-12.296, 5.32, -7.179], [-9.222, -0.001, -5.338], [-10.786, 2.652, -5.339], [-6.148, 5.326, -5.373], [-7.696, 2.689, -5.332], [-3.08, 5.331, -5.356], [-4.612, 2.672, -5.349], [0.001, 0.001, -5.311], [-1.541, 2.642, -5.379], [-10.765, 4.434, -4.712], [-0.009, 1.774, -4.708], [-7.684, 4.453, -4.711], [-9.234, 1.78, -4.717], [-4.614, 4.444, -4.723], [-6.152, 1.78, -4.729], [-1.544, 4.428, -4.728], [-3.077, 1.774, -4.724], [-10.768, 4.441, -2.831], [0.0, 1.776, -2.831], [-7.692, 4.441, -2.831], [-9.23, 1.776, -2.831], [-4.615, 4.441, -2.831], [-6.153, 1.776, -2.831], [-1.538, 4.441, -2.831], [-3.077, 1.776, -2.831], [0.0, 3.553, -2.204], [-1.538, 0.888, -2.204], [-9.23, 3.553, -2.204], [-10.768, 0.888, -2.204], [-6.153, 3.553, -2.204], [-7.692, 0.888, -2.204], [-3.077, 3.553, -2.204], [-4.615, 0.888, -2.204], [0.0, 3.553, -0.317], [-1.538, 0.888, -0.317], [-9.23, 3.553, -0.317], [-10.768, 0.888, -0.317], [-6.153, 3.553, -0.317], [-7.692, 0.888, -0.317], [-3.077, 3.553, -0.317], [-4.615, 0.888, -0.317], [-9.23, 0.0, 0.314], [-10.768, 2.664, 0.314], [-6.153, 5.329, 0.314], [-7.692, 2.664, 0.314], [-3.077, 5.329, 0.314], [-4.615, 2.664, 0.314], [0.0, 0.0, 0.314], [-1.538, 2.664, 0.314], [-9.23, 0.0, 2.206], [-10.768, 2.664, 2.206], [-6.153, 5.329, 2.206], [-7.692, 2.664, 2.206], [-3.077, 5.329, 2.206], [-4.615, 2.664, 2.206], [0.0, 0.0, 2.206], [-1.538, 2.664, 2.206], [0.0, 3.553, 2.831], [-1.538, 0.888, 2.831], [-9.23, 3.553, 2.831], [-10.768, 0.888, 2.831], [-6.153, 3.553, 2.831], [-7.692, 0.888, 2.831], [-3.077, 3.553, 2.831], [-4.615, 0.888, 2.831], [0.003, 3.552, 4.729], [-1.536, 0.889, 4.719], [-9.233, 3.552, 4.728], [-10.768, 0.889, 4.725], [-6.157, 3.556, 4.718], [-7.694, 0.889, 4.719], [-3.074, 3.556, 4.718], [-4.615, 0.889, 4.712], [-10.768, 4.447, 5.359], [-0.001, 1.773, 5.354], [-7.697, 4.444, 5.349], [-9.23, 1.773, 5.354], [-4.615, 4.442, 5.339], [-6.153, 1.776, 5.336], [-1.534, 4.444, 5.349], [-3.078, 1.776, 5.336], [-3.08, 1.773, 7.217], [-6.15, 1.773, 7.218], [-1.532, 4.446, 7.243], [-7.698, 4.446, 7.243], [-4.615, 4.441, 7.222], [-9.225, 1.773, 7.254], [-12.312, 1.774, 7.254], [-10.768, 4.456, 7.264], [-1.558, 2.667, 7.855], [-7.672, 2.667, 7.856], [-10.768, 2.675, 7.859], [-3.079, 5.329, 7.856], [-6.152, 5.329, 7.856], [-4.615, 2.662, 7.843], [-0.005, 5.329, 7.91], [-9.225, 5.329, 7.91], [-1.579, 2.663, 9.739], [-7.655, 2.663, 9.741], [-10.771, 2.686, 9.736], [-3.084, 5.321, 9.74], [-6.15, 5.321, 9.74], [-4.615, 2.659, 9.723], [-9.224, 5.33, 9.831], [-0.011, 5.33, 9.831], [-0.013, 1.82, 10.344], [-9.221, 1.82, 10.345], [-6.135, 1.747, 10.411], [-3.095, 1.746, 10.414], [-4.617, 4.437, 10.37], [-7.647, 4.414, 10.432], [-1.587, 4.413, 10.43], [-10.77, 4.422, 10.469], [-0.142, 0.079, 12.347], [-9.092, 0.077, 12.349], [-4.623, 1.814, 12.493], [-0.339, 2.743, 12.532], [-8.897, 2.74, 12.535], [-4.615, 4.4, 12.726], [-6.814, 1.447, 13.49], [-2.422, 1.444, 13.477], [-6.897, 4.134, 13.647], [-2.338, 4.133, 13.653], [-10.77, 4.042, 13.942], [-10.77, 1.418, 13.952], [-4.619, 2.875, 15.041], [-0.536, 0.106, 15.136], [-8.696, 0.107, 15.139], [-0.524, 2.763, 15.16], [-8.712, 2.764, 15.163], [-4.612, 0.222, 14.964], [-6.657, 4.135, 16.433], [-10.77, 4.124, 16.543], [-2.575, 4.135, 16.433], [-6.634, 1.464, 16.391], [-10.771, 1.462, 16.552], [-2.6, 1.466, 16.389], [-8.684, 0.144, 17.834], [-0.553, 0.145, 17.835], [-4.618, 0.139, 17.766], [-8.702, 2.807, 17.85], [-0.528, 2.807, 17.85], [-4.615, 2.804, 17.795], [-6.639, 1.472, 19.168], [-10.771, 1.471, 19.2], [-2.593, 1.474, 19.168], [-6.64, 4.145, 19.176], [-10.772, 4.141, 19.196], [-2.593, 4.147, 19.177], [-8.683, 2.808, 20.532], [-0.557, 2.81, 20.536], [-4.617, 2.807, 20.534], [-8.704, 0.143, 20.54], [-0.529, 0.144, 20.544], [-4.614, 0.142, 20.556], [-6.639, 4.14, 21.92], [-10.771, 4.145, 21.854], [-2.595, 4.15, 21.918], [-6.64, 1.467, 21.908], [-10.774, 1.476, 21.855], [-2.594, 1.478, 21.926]]}, "structure_relaxed_in_r2scan": {"lattice_angstrom": [[0.0, 5.329, 0.0], [-12.307, 0.0, 0.0], [5.378, 2.366, 37.466]], "species": ["Zn", "Zn", "Zn", "Nb", "Nb", "Nb", "Zn", "Zn", "Zn", "Zn", "Zn", "Zn", "Nb", "Nb", "Zn", "Zn", "Nb", "Zn", "Si", "Si", "Si", "Si", "Si", "Si", "Si", "Si", "C", "C", "C", "C", "C", "C", "C", "C", "Si", "Si", "Si", "Si", "Si", "Si", "Si", "Si", "C", "C", "C", "C", "C", "C", "C", "C", "Si", "Si", "Si", "Si", "Si", "Si", "Si", "Si", "C", "C", "C", "C", "C", "C", "C", "C", "Si", "Si", "Si", "Si", "Si", "Si", "Si", "Si", "C", "C", "C", "C", "C", "C", "C", "C", "Si", "Si", "Si", "Si", "Si", "Si", "Si", "Si", "C", "C", "C", "C", "C", "C", "C", "C", "Si", "Si", "Si", "Si", "Si", "Si", "Si", "Si", "C", "C", "C", "C", "C", "C", "C", "C", "Si", "Si", "Si", "Si", "Si", "Si", "Si", "Si", "C", "C", "C", "C", "C", "C", "C", "C", "Si", "Si", "Si", "Si", "Si", "Si", "Si", "Si", "C", "C", "C", "C", "C", "C", "C", "C", "Si", "Si", "Si", "Si", "Si", "Si", "Si", "Si", "Nb", "Nb", "Zn", "Zn", "Zn", "Zn", "Zn", "Zn", "Zn", "Zn", "Zn", "Zn", "Nb", "Zn", "Zn", "Nb", "Nb", "Zn", "Zn", "Zn", "Zn", "Zn", "Zn", "Zn", "Nb", "Nb", "Nb", "Zn", "Zn", "Zn", "Zn", "Zn", "Zn", "Zn", "Zn", "Zn", "Nb", "Nb", "Nb", "Zn", "Zn", "Zn", "Zn", "Zn", "Zn", "Zn", "Zn", "Zn"], "cartesian_positions_angstrom": [[-1.778, 0.445, -14.216], [-5.902, 0.431, -14.215], [-9.996, 0.438, -14.2], [-1.768, 3.108, -14.14], [-5.915, 3.096, -14.148], [-9.995, 3.103, -14.077], [-3.815, 4.393, -12.909], [-3.871, 1.814, -12.906], [-12.084, 4.48, -12.773], [-7.905, 1.724, -12.788], [-12.069, 1.802, -12.735], [-7.92, 4.4, -12.742], [-2.014, 0.498, -11.495], [-5.675, 0.376, -11.489], [-1.77, 3.11, -11.424], [-5.921, 3.094, -11.443], [-9.987, 0.438, -11.455], [-9.994, 3.104, -11.345], [-7.747, 4.828, -9.909], [-12.236, 1.379, -9.906], [-3.488, 1.876, -9.869], [-4.212, 4.301, -9.864], [-8.878, 1.731, -9.613], [-11.115, 4.48, -9.61], [-6.544, 1.675, -9.593], [-1.138, 4.559, -9.591], [-7.693, 4.478, -7.946], [-12.298, 1.729, -7.944], [-3.126, 1.765, -7.939], [-4.57, 4.437, -7.934], [-9.237, 1.797, -7.794], [-6.168, 1.814, -7.792], [-10.753, 4.427, -7.789], [-1.518, 4.427, -7.792], [-1.551, 2.622, -7.305], [-6.128, -0.0, -7.285], [-3.077, 0.003, -7.262], [-10.79, 2.644, -7.233], [-4.605, 2.681, -7.245], [-9.214, 0.003, -7.222], [-7.702, 2.711, -7.209], [-12.292, 5.32, -7.17], [-9.22, 0.0, -5.333], [-10.784, 2.656, -5.338], [-6.146, 5.325, -5.369], [-7.696, 2.688, -5.327], [-3.078, 5.332, -5.356], [-4.612, 2.672, -5.348], [0.004, 0.003, -5.306], [-1.542, 2.645, -5.378], [-10.763, 4.436, -4.711], [-0.009, 1.777, -4.71], [-7.683, 4.451, -4.71], [-9.234, 1.781, -4.716], [-4.612, 4.443, -4.723], [-6.151, 1.78, -4.729], [-1.545, 4.431, -4.729], [-3.078, 1.774, -4.726], [-10.768, 4.441, -2.831], [0.0, 1.776, -2.831], [-7.692, 4.441, -2.831], [-9.23, 1.776, -2.831], [-4.615, 4.441, -2.831], [-6.153, 1.776, -2.831], [-1.538, 4.441, -2.831], [-3.077, 1.776, -2.831], [0.0, 3.553, -2.204], [-1.538, 0.888, -2.204], [-9.23, 3.553, -2.204], [-10.768, 0.888, -2.204], [-6.153, 3.553, -2.204], [-7.692, 0.888, -2.204], [-3.077, 3.553, -2.204], [-4.615, 0.888, -2.204], [0.0, 3.553, -0.317], [-1.538, 0.888, -0.317], [-9.23, 3.553, -0.317], [-10.768, 0.888, -0.317], [-6.153, 3.553, -0.317], [-7.692, 0.888, -0.317], [-3.077, 3.553, -0.317], [-4.615, 0.888, -0.317], [-9.23, 0.0, 0.314], [-10.768, 2.664, 0.314], [-6.153, 5.329, 0.314], [-7.692, 2.664, 0.314], [-3.077, 5.329, 0.314], [-4.615, 2.664, 0.314], [0.0, 0.0, 0.314], [-1.538, 2.664, 0.314], [-9.23, 0.0, 2.206], [-10.768, 2.664, 2.206], [-6.153, 5.329, 2.206], [-7.692, 2.664, 2.206], [-3.077, 5.329, 2.206], [-4.615, 2.664, 2.206], [0.0, 0.0, 2.206], [-1.538, 2.664, 2.206], [0.0, 3.553, 2.831], [-1.538, 0.888, 2.831], [-9.23, 3.553, 2.831], [-10.768, 0.888, 2.831], [-6.153, 3.553, 2.831], [-7.692, 0.888, 2.831], [-3.077, 3.553, 2.831], [-4.615, 0.888, 2.831], [0.003, 3.554, 4.728], [-1.537, 0.89, 4.715], [-9.234, 3.554, 4.728], [-10.768, 0.892, 4.723], [-6.157, 3.557, 4.716], [-7.694, 0.891, 4.715], [-3.074, 3.557, 4.715], [-4.615, 0.892, 4.708], [-10.768, 4.452, 5.355], [-0.004, 1.774, 5.351], [-7.695, 4.447, 5.347], [-9.227, 1.774, 5.351], [-4.615, 4.447, 5.336], [-6.152, 1.779, 5.335], [-1.536, 4.446, 5.347], [-3.078, 1.779, 5.335], [-3.08, 1.779, 7.211], [-6.15, 1.779, 7.211], [-1.535, 4.451, 7.238], [-7.696, 4.451, 7.238], [-4.616, 4.452, 7.211], [-9.223, 1.778, 7.25], [-12.315, 1.777, 7.25], [-10.768, 4.462, 7.261], [-1.564, 2.673, 7.857], [-7.667, 2.673, 7.858], [-10.769, 2.677, 7.847], [-3.082, 5.337, 7.859], [-6.149, 5.337, 7.859], [-4.615, 2.674, 7.836], [-0.011, 5.334, 7.899], [-9.219, 5.334, 7.899], [-1.577, 2.671, 9.745], [-7.654, 2.671, 9.745], [-10.769, 2.688, 9.713], [-3.084, 5.33, 9.741], [-6.147, 5.331, 9.741], [-4.615, 2.676, 9.706], [-9.217, 5.342, 9.842], [-0.015, 5.342, 9.842], [-0.004, 1.844, 10.34], [-9.227, 1.843, 10.34], [-6.123, 1.757, 10.421], [-3.107, 1.756, 10.422], [-4.616, 4.446, 10.385], [-7.628, 4.42, 10.434], [-1.604, 4.42, 10.434], [-10.769, 4.412, 10.451], [-0.096, 0.054, 12.324], [-9.137, 0.053, 12.325], [-4.622, 1.868, 12.474], [-0.319, 2.714, 12.544], [-8.912, 2.712, 12.544], [-4.616, 4.449, 12.745], [-6.8, 1.426, 13.459], [-2.437, 1.428, 13.445], [-6.897, 4.115, 13.625], [-2.337, 4.117, 13.626], [-10.77, 4.035, 13.978], [-10.77, 1.424, 13.982], [-4.616, 2.865, 15.055], [-0.532, 0.082, 15.138], [-8.704, 0.082, 15.139], [-0.552, 2.738, 15.168], [-8.684, 2.738, 15.168], [-4.616, 0.213, 14.996], [-6.653, 4.124, 16.451], [-10.771, 4.099, 16.562], [-2.582, 4.126, 16.452], [-6.631, 1.447, 16.423], [-10.771, 1.442, 16.563], [-2.602, 1.448, 16.424], [-8.696, 0.119, 17.845], [-0.538, 0.118, 17.846], [-4.618, 0.131, 17.799], [-8.695, 2.785, 17.863], [-0.539, 2.784, 17.863], [-4.618, 2.799, 17.802], [-6.657, 1.462, 19.187], [-10.771, 1.454, 19.212], [-2.578, 1.462, 19.188], [-6.656, 4.132, 19.189], [-10.769, 4.126, 19.214], [-2.58, 4.132, 19.188], [-8.706, 2.795, 20.563], [-0.526, 2.805, 20.563], [-4.62, 2.799, 20.545], [-8.7, 0.132, 20.569], [-0.536, 0.138, 20.568], [-4.616, 0.135, 20.572], [-6.656, 4.141, 21.934], [-10.763, 4.139, 21.899], [-2.585, 4.135, 21.929], [-6.651, 1.471, 21.936], [-10.775, 1.461, 21.896], [-2.579, 1.468, 21.933]]}}], "notes_on_the_results": {"notes": ["the search could add or remove atoms at the chemical potentials given, as if from a reservoir, and the interface energy includes what that gained; had the two crystals been their only source, with pure elements left over, the same cells would give 2.10 J/m², or less if those elements reacted in turn"]}, "run_times": ["structure search with the learned potential PET-MAD, 3 runs (77 to 240 atoms): 472 to 1,300 s each on 16 vCPUs (AMD EPYC).", "r²SCAN relaxation in our DFT code, 3 runs (77 to 240 atoms): 248 to 1,173 s each on 16 vCPUs (AMD EPYC, Intel Xeon).", "r²SCAN single point in our DFT code (240 atoms): 1,083 s on 16 vCPUs (AMD EPYC).", "r²SCAN single point in our DFT code, 2 runs (77 to 202 atoms): 68 to 140 s each on 16 vCPUs (AMD EPYC, Intel Xeon)."]}